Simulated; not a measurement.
{"formula": "NiPd3", "space_group": "Pm-3m", "property": "magnetic ground state among collinear orders", "method": {"name": "r²SCAN", "program": "dft", "known_error": "On metals of V to Ni other than oxides and halides in our tests, it told rightly whether a magnet has a net moment or is an antiferromagnet in 82 of 96, made strong magnets' net moments 14% too large on average, and gave moments to 13 of 22 that have no magnetic order. Its competing phases and elements may have used any of our builds. Put on one zero, their energies agreed within 0.13 meV per atom in nine of ten, but about one magnetic run in fifty ended in another state."}, "notes": ["The moments are spins alone, and a site's is that within a sphere whose radius is about 0.4 of its atom's shortest bond.", "Moments that are too large can reverse the polarisation's sign, as they do in iron.", "In our tests r²SCAN made most magnetic metals' net moments too large, a few by over half. A weak moment can be several times too large, and even a large one may not be real."], "caution": "Some of these results are doubtful; see the notes after them.", "values": {"magnetic_order": "ferromagnetic", "kind_of_order_is_decided_in_this_method": true, "net_moment_μB_per_formula_unit": 2.02, "magnetisation_T": 0.42, "site_moments_μB": {"Ni": 1.05, "Pd": 0.37}, "spin_polarisation_at_fermi_level_percent": -71, "list_of_orders": [{"order": "parallel spins", "energy_meV_per_magnetic_atom": 0}, {"order": "spins opposed in 1/6 of the Ni–Ni pairs at 3.83 Å (0.3 μB on only 2/3 of the Pd)", "energy_meV_per_magnetic_atom": 78}, {"order": "spins opposed in 1/3 of the Ni–Ni pairs at 3.83 Å (no moment on Pd)", "energy_meV_per_magnetic_atom": 82}, {"order": "spins opposed in all of the Ni–Ni pairs at 3.83 Å (no moment on Pd)", "energy_meV_per_magnetic_atom": 84}]}, "structure": {"cell": {"a": 3.826}, "sites": [["Ni", "1a", 0, 0, 0], ["Pd", "3c", 0, 0.5, 0.5]], "relaxed_in": "r²SCAN", "starting_structure": "a calculated one from the Alexandria database"}, "ground_state": {"method": "r²SCAN", "program": "dft", "energy_above_hull_meV_per_atom": 51}, "notes_on_the_results": {"notes": ["By their coarse meshes of k-points, the list's energies can be several meV off.", "The polarisation is averaged over about 0.1 eV, and is negative since it favours the minority spin.", "The crystal lies 51 meV per atom above another structure of this formula, one built by analogy with a form of NiPdPt₂, in space group P4/mmm.", "This is the lowest state found from seven collinear starts. The list's distances and energies, per Ni, are from rougher runs with fewer k-points, on the structure relaxed from parallel spins. With the two compared states relaxed and with the full k-points, the best other state (spins opposed in 1/3 of the pairs at 3.83 Å) lies 77 meV per Ni higher. The list leaves out further states, from +106 up."]}}